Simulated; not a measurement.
{"title": "A matched pair for the selective deposition of Ru: Ru(chd)(CO)₃, with SiMe₃(NMe₂) as the inhibitor, on TiN(100) and on SiO₂", "precursor": "Ru(chd)(CO)₃ [tricarbonyl(1,3-cyclohexadiene)ruthenium]", "inhibitor": "SiMe₃(NMe₂) [(dimethylamino)trimethylsilane]", "co-reactant": "H₂ [hydrogen]", "series": ["Selective deposition: each precursor, after SiMe₃(NMe₂) [(dimethylamino)trimethylsilane], on two surfaces. The first is bare TiN(100), and the second is amorphous SiO₂ with 4.1 OH per nm²", "Selective deposition: Ru(chd)(CO)₃ [tricarbonyl(1,3-cyclohexadiene)ruthenium], after each inhibitor, on two surfaces. The first is bare TiN(100), and the second is amorphous SiO₂ with 4.1 OH per nm²"], "method": "Plane-wave PAW DFT, on periodic slabs. Learned potentials quenched any glass and proposed the poses and paths, and r²SCAN+rVV10 refined the lowest, so it gives the structures, bond lengths and charges. The other functionals' energies are single points on those structures, with hybrids only where the slab has a gap. A lower pose or path may exist, and only a few sorts of first reaction were searched. On a layer those were up to three sorts at what is left of the surface, and one attack on the inhibitor.", "known_errors": "Such calculations failed our test of whether they predict a measured selectivity. A kinetic rule, which we fixed beforehand, turned their energies into a call of growth on one surface, on the other, or with no selectivity. It was right for 22 of 50 published cases (44%), where always saying “no selectivity” is right for 25. Of the 25 selective cases it got 6 and had 3 backwards, and it called 9 of the other 25 selective. Where all the functionals agreed it was right for 19 of 38. On 24 further cases it got 11, as does that same guess. This tests the slabs, the energies and that rule together, and says nothing of any one energy's accuracy. The simpler comparisons of rates that are given here weren't tested themselves, and neither they nor the methods' agreement should be read as a forecast of whether or where a film grows. Each surface is one small, ideal patch, which is taken to stay as it is. A rate is that of the most reactive site that was found, however scarce, so a face with few such sites can seem as reactive as one with many. Steps, grain boundaries, dirt, later reactions, the precursor's decomposition in the gas and the growth of nuclei are left out, so a ratio of first steps' rates isn't a film's selectivity. This method's transition states missed our check against measurements: r²SCAN+rVV10 put 18 of 19, mostly of small molecules on silicon and metals, lower against the gas than experiments do, and was off by 0.38 eV on average (76% of their mean size, or 3.7 decades in a rate at 250 °C), and rev-vdW-DF2 by 0.30 eV (59%). A second check judged r²SCAN+rVV10's mean errors by pass marks that we fixed beforehand. Its measurements are mostly of small molecules, and its desorptions mostly of weakly bound ones, near 200 K. The 55 free-energy barriers to desorption from metals were 22% off, mostly too high, which passes, but is no better than guessing one value for all (rev-vdW-DF2 was 30% off, mostly too low, and misses). Without Au and Ag r²SCAN+rVV10's error is 32%, which would miss. The 31 on bare oxides and graphite were 18% off, which passes (rev-vdW-DF2 was 29% off, and misses). The 20 prefactors of desorption were 1.5 decades off, mostly too high, which only just passes, but is no better than guessing one value for all. The 16 free-energy barriers to a first reaction on metals were 26% off, mostly too low, which misses (rev-vdW-DF2 was 26% off, mostly too low, and misses). The 14 free-energy barriers to a layer's decomposition on metals were 51% off, mostly too high, which misses, and is no better than guessing one value for all (rev-vdW-DF2 was 50% off, and misses). The worst was four times too high, in a perfect layer that left its fragments no free site, and 3 more layers gave no value. The 10 chances that a precursor reacts at a collision were 4.2 decades off, too high in 8, which misses, and is no better than guessing one value for all (rev-vdW-DF2 was 4.0 decades off, too high in 8, and misses). About half of those references are our estimates from the dose that saturates a face, whereas the calculation is for its best site. The 12 chances that H₂ or CH₄ reacts at a collision with a metal were 1.6 decades off, too high in 12, which passes (rev-vdW-DF2 was 1.0 decades off, too high in 10, and passes). The 43 full layers' densities were 27% off, which misses. On metals the outcome was right for 42 of 43 molecules that react on heating, and 18 of 27 that leave whole, which misses. Another 5 of its slowest cases hadn't ended. No rate was checked for a precursor of Mo, Ru or Hf, on a native oxide, or for any precursor on a layer. The SiO₂ slab isn't in its lowest form. The values here count from the slab as it was prepared, unless they say otherwise.", "definitions": "Energies are electronic ones, in eV, with no zero-point term. A binding energy, a top and a reaction energy count from the surface and the molecule apart, and are negative where they lie lower. A reaction's top is its highest saddle, or what stands in for one, and its products may lie higher still. Its barrier is that top above the whole molecule's bound state, as it's given. No barrier was searched between that state and the gas or a path's start, so the desorption barrier is taken as the binding's size. A reaction's values are those of the site where its path was followed, and its product may lie lower at another. A table of the fastest reaction's rates takes each method's own fastest at each temperature. But on a layer each reaction's way in from the gas was followed too, and gives the top where it's the harder step. A layer's loss counts from the intact layer, with any co-reactant apart. It's that of one of the better-held molecules, so a weaker one may go sooner, and the last ones later. A method that has no value for it is given r²SCAN+rVV10's in the fates. Those and the uptakes are a freshly dosed layer's, before any co-reactant. A star marks what is bound to the surface, and ·H a molecule or ligand that has taken up a hydrogen.", "rates": {"about": "Rates are by transition-state theory, from each named method's energies on r²SCAN+rVV10's structures, with a value for each temperature. The spread is the range of the methods' logarithms. rev-vdW-DF2 and optB88-vdW are close kin, so their agreement shows little. Gases are ideal, with their translation, rigid rotation, symmetry number and spin. Calculated vibrations are r²SCAN+rVV10's harmonic ones, of the whole molecule and of the surface's light atoms that it engages. A small imaginary one counts as real, and any under 50 cm⁻¹ is raised to that. Estimated vibrations come from a rule of ours, which turns a gas's rigid motions into soft vibrations and is fitted to calculated ones, so their prefactors are only typical ones. On 919 calculated states, most of them outside that fit, it misses the free energy's thermal part by 12% on average (about 13-fold in a rate at 280 °C), and by far more with bulky ligands, so it's shifted to match a like calculated state where there is one. For a bulky precursor that is bonded or reacting on an insulator's layer, that shift instead comes from fits of ours to how tightly its structure is held, made on about 4,000 calculated states. With each face left out in turn, they miss those states' thermal part by 5% on average (about threefold in a rate at 250 °C). They're less sure in the most crowded states, and at a top that is no saddle. Every site is taken to cover 0.2 nm², to match the calculated one, to ignore its neighbours and to trap each molecule that strikes it while it's empty. Desorption follows from that by detailed balance. “At once” marks a constant over kT/h, about 10¹³ s⁻¹, where this theory fails and no spread is given. A reaction's rate is how fast an unreacted site is converted for good, if that were its only reaction. A product can fall back until its by-product leaves, or until a further step uses it up, which is assumed to take a second. Only the time that a site spends unreacted is counted, so a rate can exceed that step's. A layer's group that leaves as a molecule counts as lost only once it's in the gas. An H atom that splits off an arriving molecule on a metal is assumed not to return. The rate includes the wait for a molecule, so it can't exceed the collisions, and methods that all reach that limit may still differ on the barrier. Tunnelling, other conformers and a weakly bound molecule's free gliding are left out, so the spread isn't the whole error. These are single steps on an ideal face, and not rates of growth.", "celsius": [150, 250, 350], "pressures_Pa": {"precursor": 10, "inhibitor": 100, "co-reactant": 100}}, "surfaces": {"TiN(100)": {"is": "bare TiN(100)", "work_function_eV": {"r²SCAN+rVV10": 2.79}}, "SiO₂": {"is": "amorphous SiO₂ with 4.1 OH per nm²", "note": "This is one patch of 1.5 nm² of one glass, whose sites differ from each other and from other patches'. It has strained small rings, and hollows about 5 Å deep.", "slab's_band_edges_from_the_vacuum_eV": {"r²SCAN+rVV10": {"highest_filled": -8.15, "lowest_empty": -1.93}, "HSE06-D3(BJ)": {"highest_filled": -9.09, "lowest_empty": -1.75}}}}, "precursor_on_the_clean_surfaces": {"SiO₂": {"cell": "1.45 nm², 101 atoms before the gas, 1×1 k-points and 540 eV", "whole_molecule": {"held_by": "2 hydrogen bonds between its O and the face's H", "shortest_distances_Å": {"its O to the face's H": 1.79}, "bader_charge_of_the_bound_molecule_e": 0.03, "binding_energy_eV": {"r²SCAN+rVV10": -0.96, "rev-vdW-DF2": -0.81, "optB88-vdW": -1.17, "HSE06-D3(BJ)": -1.04, "ωB97M-V": -0.96, "spread": "0.36 eV (37%)"}, "vibrations": "calculated", "desorption": {"log10_prefactor_per_second_at_250_C": 19.0, "log10_rate_constant_per_second": {"r²SCAN+rVV10": [8.9, 10.8, 12.1], "rev-vdW-DF2": [10.7, 12.3, "at once"], "optB88-vdW": [6.4, 8.8, 10.4], "HSE06-D3(BJ)": [7.9, 10.1, 11.5], "ωB97M-V": [8.9, 10.8, 12.1], "spread": [4.3, 3.5, null]}}}, "fastest_reaction_by_r²SCAN+rVV10_at_250_C": {"equation": "Ru(chd)(CO)₃ → Ru(chd)(CO)₂* + CO", "doubts": ["Some of these results are doubtful; see the notes after them."], "sort": "loss of its CO to the gas", "lengths_at_its_top_Å": {"Ru–C, parting": 3.04, "Ru–O, forming": 2.7}, "reaction_energy_with_the_by_product_in_the_gas_eV": {"r²SCAN+rVV10": 0.91, "rev-vdW-DF2": 0.96, "optB88-vdW": 0.65, "HSE06-D3(BJ)": 0.76, "ωB97M-V": 0.55, "spread": "0.41 eV (45%)"}, "the_same_with_the_product_settled_to_a_lower_form_which_the_rates_do_not_use_eV": {"r²SCAN+rVV10": 0.72, "rev-vdW-DF2": 0.78, "optB88-vdW": 0.41, "HSE06-D3(BJ)": 0.58, "ωB97M-V": 0.39, "spread": "0.39 eV (54%)"}, "desorption_barrier_of_the_by_product_eV": {"r²SCAN+rVV10": 0.13, "rev-vdW-DF2": 0.11, "optB88-vdW": 0.16, "HSE06-D3(BJ)": 0.14, "ωB97M-V": 0.12, "spread": "0.05 eV (38%)"}, "vibrations": "calculated and estimated", "log10_prefactor_per_second_at_250_C": 14.9, "notes_on_the_results": {"doubts": ["Another proposed path, which might be lower, came to nothing in DFT."]}}, "other_reactions": [{"equation": "O–H* + Ru(chd)(CO)₃ → O–Ru(CO)₃(chd·H)*", "doubts": ["Its top is the highest structure on the lowest way through all that DFT's search calculated, and may be no true saddle."], "r²SCAN+rVV10": {"reaction_energy_eV": -0.69}, "notes_on_the_results": {"doubts": ["At 250 °C its product mostly falls back."]}}]}}, "inhibitor_on_the_clean_surfaces": {"TiN(100)": {"cell": "1.16 nm², 104 atoms before the gas, 3×3 k-points and 510 eV", "whole_molecule": {"held_by": "1 bond between its N and the face's Ti", "shortest_distances_Å": {"its N to the face's Ti": 2.53}, "its_most_stretched_bond": "Si–N, by 3%", "bader_charge_of_the_bound_molecule_e": -0.07, "binding_energy_eV": {"r²SCAN+rVV10": -1.21, "rev-vdW-DF2": -0.98, "optB88-vdW": -1.16, "spread": "0.23 eV (19%)"}, "vibrations": "calculated", "desorption": {"log10_prefactor_per_second_at_250_C": 19.3, "log10_rate_constant_per_second": {"r²SCAN+rVV10": [6.1, 8.7, 10.4], "rev-vdW-DF2": [8.9, 10.9, 12.2], "optB88-vdW": [6.8, 9.2, 10.8], "spread": [2.8, 2.2, 1.8]}}}, "fastest_reaction_by_r²SCAN+rVV10_at_250_C": {"equation": "SiMe₃(NMe₂) → C₅H₁₄NSi* + H*, by C–H scission, on the face's metal atoms", "doubts": ["Some of these results are doubtful; see the notes after them."], "sort": "scission of one of its C–H bonds on the face's metal atoms", "lengths_at_its_top_Å": {"C–H, parting": 1.67}, "bader_charge_of_the_gas's_atoms_at_its_end_e": -1.1, "vibrations": "calculated", "log10_prefactor_per_second_at_250_C": 12.3, "notes_on_the_results": {"doubts": ["By r²SCAN+rVV10 at 250 °C its H could return within a second, so its rate holds only if that H is carried off."]}}, "other_reactions": [{"equation": "SiMe₃(NMe₂) → C₅H₁₄NSi* + H*, by C–H scission, with the H going to the face's N", "notes_on_the_results": {"doubts": ["At 250 °C its product mostly falls back."]}}, {"equation": "SiMe₃(NMe₂) → SiMe₃* + NMe₂*", "notes_on_the_results": {"doubts": ["At 250 °C its product mostly falls back."]}}]}, "SiO₂": {"cell": "1.45 nm², 101 atoms before the gas, 1×1 k-points and 540 eV", "whole_molecule": {"held_by": "1 hydrogen bond between its N and the face's H", "shortest_distances_Å": {"its N to the face's H": 1.61}, "its_most_stretched_bond": "Si–N, by 3%", "bader_charge_of_the_bound_molecule_e": 0.12, "binding_energy_eV": {"r²SCAN+rVV10": -1.08, "rev-vdW-DF2": -1.06, "optB88-vdW": -1.3, "HSE06-D3(BJ)": -1.18, "ωB97M-V": -1.06, "spread": "0.24 eV (22%)"}, "vibrations": "calculated", "desorption": {"log10_prefactor_per_second_at_250_C": 18.4, "log10_rate_constant_per_second": {"r²SCAN+rVV10": [6.5, 8.8, 10.3], "rev-vdW-DF2": [6.8, 9.0, 10.5], "optB88-vdW": [4.0, 6.7, 8.6], "HSE06-D3(BJ)": [5.4, 7.9, 9.6], "ωB97M-V": [6.9, 9.1, 10.6], "spread": [2.9, 2.4, 2.0]}}}, "fastest_reaction_by_r²SCAN+rVV10_at_250_C": {"equation": "O–H* + SiMe₃(NMe₂) → O–SiMe₃* + HNMe₂", "doubts": ["Some of these results are doubtful; see the notes after them."], "sort": "exchange of its NMe₂ with the face's O–H", "lengths_at_its_top_Å": {"O–H, parting": 2.16, "H–N, forming": 1.02, "Si–O, forming": 1.93}, "reaction_energy_with_the_by_product_in_the_gas_eV": {"r²SCAN+rVV10": -0.99, "rev-vdW-DF2": -0.92, "optB88-vdW": -1.02, "HSE06-D3(BJ)": -1.01, "ωB97M-V": -1.0, "spread": "0.10 eV (10%)"}, "desorption_barrier_of_the_by_product_eV": {"r²SCAN+rVV10": 0.51, "rev-vdW-DF2": 0.47, "optB88-vdW": 0.66, "HSE06-D3(BJ)": 0.54, "ωB97M-V": 0.54, "spread": "0.19 eV (37%)"}, "vibrations": "calculated", "log10_prefactor_per_second_at_250_C": 12.1, "notes_on_the_results": {"doubts": ["An approximate top stands in for its transition state, so its rate is rough.", "Its top is a saddle that a separate search of ours found, and wasn't converged again here."]}}}}, "inhibitor_layers": {"TiN(100)": {"form": "a layer of SiC₅H₁₄N from SiMe₃(NMe₂), held by C–Ti and N–Ti bonds (SiMe₃(NMe₂) → SiC₅H₁₄N* + ½ H₂)", "doubts": ["Some of these results are doubtful; see the notes after them."], "molecules_in_the_cell": 4, "molecules_per_nm2": 2.2, "height_Å": 5.5, "bonds_to_the_face": {"C–Ti": {"for_each_molecule": 1.0, "mean_Å": 2.22}, "N–Ti": {"for_each_molecule": 1.0, "mean_Å": 2.41}}, "share_of_the_face_hidden_from_above": 0.92, "widest_opening_from_above_Å": 1.5, "widest_opening_with_one_missing_Å": 5.3, "energy_of_adding_the_first_eV": {"r²SCAN+rVV10": -0.99, "rev-vdW-DF2": -0.67, "optB88-vdW": -0.88, "spread": "0.32 eV (32%)"}, "notes_on_the_results": {"doubts": ["By r²SCAN+rVV10 this form wouldn't be taken up in 100 s at 100 Pa and then stay for a second, between 100 and 300 °C, so the layer may not form.", "The program warned of the cell with 1 molecule (density in vacuum).", "The program warned of the cell with 2 molecules (density in vacuum).", "The program warned of the cell with 3 molecules (density in vacuum).", "The program warned of the cell with 4 molecules (density in vacuum).", "The program warned of the cell with 5 molecules (density in vacuum).", "The program warned of the layer with a hole (density in vacuum)."]}}, "SiO₂": {"form": "a layer of SiC₃H₉ from SiMe₃(NMe₂), held by Si–O bonds, in place of some of the face's H (SiMe₃(NMe₂) + H* → SiC₃H₉* + C₂H₇N)", "molecules_in_the_cell": 4, "molecules_per_nm2": 2.8, "height_Å": 3.1, "bonds_to_the_face": {"Si–O": {"for_each_molecule": 1.0, "mean_Å": 1.67}}, "share_of_the_face_hidden_from_above": 0.79, "widest_opening_from_above_Å": 3.2, "widest_opening_with_one_missing_Å": 5.1, "face's_protons_left_in_the_cell": {"O–H": 2}, "energy_of_adding_the_first_eV": {"r²SCAN+rVV10": -1.06, "rev-vdW-DF2": -0.97, "optB88-vdW": -1.11, "HSE06-D3(BJ)": -1.12, "ωB97M-V": -1.06, "spread": "0.15 eV (14%)"}, "loss_by_heat": {"equation": "C₃H₉OSi* + H* → C₃H₁₀OSi", "doubts": ["Some of these results are doubtful; see the notes after them."], "reaction_energy_with_the_by_product_in_the_gas_eV": {"r²SCAN+rVV10": 2.16, "rev-vdW-DF2": 1.95, "optB88-vdW": 2.21, "HSE06-D3(BJ)": 2.31, "ωB97M-V": 2.17, "spread": "0.36 eV (17%)"}, "vibrations": "calculated and estimated", "log10_rate_per_molecule_per_second": {"r²SCAN+rVV10": [-5.6, -1.4, 1.1], "rev-vdW-DF2": [-3.7, -0.4, 1.9], "optB88-vdW": [-6.0, -1.5, 1.2], "HSE06-D3(BJ)": [-7.2, -2.5, 0.2], "ωB97M-V": [-5.7, -1.7, 0.8], "spread": [3.5, 2.1, 1.7]}, "notes_on_the_results": {"doubts": ["Its top has no imaginary vibration among the atoms that were moved, so it's very flat, or needs more of the face to move.", "A path with a saddle 0.28 eV lower was passed over, for its poorer product or its other stages.", "The step C₃H₉OSi* + H* → C₃H₁₀OSi uses up a cell's 2 remaining acidic H, so by itself it can take at most 2 of its 4 molecules, and only thins the layer.", "The layer is crowded, in that its weakest molecule gains 0.4 eV less than a lone one in r²SCAN+rVV10. Any one molecule's loss can relieve that, so a fast loss may only thin the layer."]}}, "loss_by_H₂": {"equation": "C₃H₉Si* + H₂ → C₃H₁₀Si + H*", "doubts": ["Some of these results are doubtful; see the notes after them."], "reaction_energy_with_the_by_product_in_the_gas_eV": {"rev-vdW-DF2": 1.13, "optB88-vdW": 1.4, "HSE06-D3(BJ)": 1.21, "ωB97M-V": 1.29}, "vibrations": "calculated", "log10_rate_per_molecule_per_second": {"rev-vdW-DF2": [-24.9, -19.4, -15.7], "optB88-vdW": [-25.6, -20.0, -16.1], "HSE06-D3(BJ)": [-25.7, -16.2], "ωB97M-V": [-27.4, -21.4, -17.4]}, "notes_on_the_results": {"doubts": ["The layer is crowded, in that its weakest molecule gains 0.4 eV less than a lone one in r²SCAN+rVV10. Any one molecule's loss can relieve that, so a fast loss may only thin the layer."]}}}}, "precursor_on_a_full_layer": {"TiN(100)": "It wasn't calculated, since this layer isn't shown to stay at any of these temperatures, by any of the methods."}, "precursor_on_a_layer_with_one_molecule_missing": {"TiN(100)": "It wasn't calculated, since this layer isn't shown to stay at any of these temperatures, by any of the methods.", "SiO₂": {"note": "These take the layer as given, though r²SCAN+rVV10 doesn't show it to stay at 350 °C.", "cell": "1.45 nm², with 137 atoms in the slab and its layer, 1×1 k-points and a cutoff of 540 eV", "not_searched": ["No attack on the inhibitor was searched, since none of the usual sorts suits it and this precursor."], "whole_molecule": {"held_by": "no bond or hydrogen bond, going by distances", "shortest_distances_Å": {"its H to the face's O": 2.35}, "height_of_its_Ru_above_the_undisturbed_layer's_highest_heavy_atom_Å": 0.6, "bader_charge_of_the_bound_molecule_e": -0.01, "binding_energy_eV": {"r²SCAN+rVV10": -0.69, "rev-vdW-DF2": -0.57, "optB88-vdW": -0.9, "HSE06-D3(BJ)": -0.73, "ωB97M-V": -0.76, "spread": "0.33 eV (48%)"}, "vibrations": "estimated", "desorption": {"log10_prefactor_per_second_at_250_C": 18.1, "log10_rate_constant_per_second": {"r²SCAN+rVV10": [11.2, 12.5, "at once"], "rev-vdW-DF2": [12.5, "at once", "at once"], "optB88-vdW": [8.7, 10.5, 11.7], "HSE06-D3(BJ)": [10.7, 12.1, 13.0], "ωB97M-V": [10.4, 11.8, 12.8], "spread": [3.8, null, null]}}}, "fastest_reaction_by_r²SCAN+rVV10_at_250_C": {"equation": "Ru(chd)(CO)₃ → Ru(chd)(CO)₂* + CO", "doubts": ["Some of these results are doubtful; see the notes after them."], "sort": "loss of its CO to the gas", "lengths_at_its_top_Å": {"Ru–C, parting": 3.11, "Ru–O, forming": 2.95}, "reaction_energy_with_the_by_product_in_the_gas_eV": {"r²SCAN+rVV10": 1.11, "rev-vdW-DF2": 1.19, "optB88-vdW": 0.86, "HSE06-D3(BJ)": 1.04, "ωB97M-V": 0.76, "spread": "0.43 eV (39%)"}, "desorption_barrier_of_the_by_product_eV": {"r²SCAN+rVV10": 0.23, "rev-vdW-DF2": 0.18, "optB88-vdW": 0.27, "HSE06-D3(BJ)": 0.22, "ωB97M-V": 0.23, "spread": "0.09 eV (39%)"}, "vibrations": "estimated", "log10_prefactor_per_second_at_250_C": 13.0, "notes_on_the_results": {"doubts": ["Its product is a neutral RuC₈H₈O₂ with no bond to the face or the layer, which could desorb. That wasn't calculated, so its rate isn't that of anything's staying, and leaves out any escape before that product falls back."]}}, "other_reactions": [{"equation": "O–H* + Ru(chd)(CO)₃ → O–Ru(CO)₃(chd·H)*", "r²SCAN+rVV10": {"reaction_energy_eV": -0.09}, "notes_on_the_results": {"doubts": ["At 250 °C its product mostly falls back."]}}]}}, "comparison": {"about": "These are calculated steps on ideal slabs, and no forecast of whether or where a film grows, even where the methods agree. A rule that we built on such steps called 22 of 50 published cases of selective deposition rightly (44%), where always saying “no selectivity” gets 25. What follows comes from the same states as the rates above. The precursor's uptake is how often an empty site gains it for at least a second. Where the bound molecule stays that long, every collision is assumed to count, less any that a calculated saddle before that state turns back. Otherwise it's the collisions times the chance of its likeliest reaction that leaves its central atom there. It has a range where a product can fall back or carry that atom off, or where the whole molecule, if it ignored its neighbours, would fill most sites but leaves within a second, as the further step that uses that state up takes a second or no time. Where r²SCAN+rVV10 has a by-product leave within that second, its calculated exit is the further step, and gives no range. By our own criterion the inhibitor stays where a lone molecule takes the layer's form within 100 s at 100 Pa, and then can't return to the gas within a second. A form that loses an H to a metal, or an acidic one to a bare metallic nitride's N or a metal's adsorbed O (whose hop to the metal is assumed), stays instead unless it's over 0.2 eV uphill in free energy, with that H adsorbed or gone as H₂ at 0.1 Pa, and always where we lack the H's energy. The layer is then taken to be complete, unless heat removes one of its molecules, or takes one over the top of a scission on a metal (other than a β hydrogen's), within a second, which may only thin it, and the precursor then has no rate. Nor has it where a form that wouldn't last crosses such a top, or loses one of two fragments other than H, sooner than it returns to the gas. Otherwise, where no form stays the surface is taken to be clean, though a few molecules may still break there, and where only another form does, whose layer wasn't calculated, the precursor has no rate. A layer is full by our own cut-off on what a further molecule gains, and a missing molecule's site is as it was before the inhibitor came. Further bonds, cross-links and reactions of a molecule's leftover ligands are left out, and only a few sorts of loss were searched. A form that has given off a by-product is assumed not to return, though on a hydroxylated oxide it might, by taking a neighbouring OH's proton.", "the_inhibitor's_fate": {"TiN(100)": {"r²SCAN+rVV10": ["reacts too slowly to stay", "reacts too slowly to stay", "reacts too slowly to stay"], "rev-vdW-DF2": ["reacts too slowly to stay", "reacts too slowly to stay", "reacts too slowly to stay"], "optB88-vdW": ["reacts too slowly to stay", "reacts too slowly to stay", "reacts too slowly to stay"]}, "SiO₂": {"r²SCAN+rVV10": ["stays", "stays", "is thinned by heat"], "rev-vdW-DF2": ["stays", "stays", "is thinned by heat"], "optB88-vdW": ["stays", "stays", "is thinned by heat"], "HSE06-D3(BJ)": ["stays", "stays", "is thinned by heat"], "ωB97M-V": ["stays", "stays", "is thinned by heat"]}}, "log10_of_the_precursor's_uptake_on_TiN(100)_over_that_on_SiO₂": {"without the inhibitor": {"r²SCAN+rVV10": ["3.9 to 11.7", "3.2 to 13.5", "2.7 to 11.9"], "rev-vdW-DF2": ["-1.4 to 12.9", "-1.1 to 12.1", "-1.0 to 9.7"], "optB88-vdW": ["-1.4 to 10.0", "-1.1 to 10.5", "-1.0 to 8.7"], "spread": [5.3, 4.3, 3.7]}}, "at_250_C": {"the inhibitor": "By r²SCAN+rVV10, on TiN(100) the inhibitor reacts too slowly to stay, and on SiO₂ it stays. On TiN(100) the inhibitor would react in about 10^4.5 s, so a longer dose or a slightly lower barrier would leave some of it. On SiO₂ the inhibitor's own barrier is rough, as its top is no saddle. On SiO₂ heat removes a better-held molecule of the layer in very roughly 10^1 s (C₃H₉OSi* + H* → C₃H₁₀OSi, +2.2 eV), but that uses up the acidic H, and so only thins it. What that leaves can differ from the calculated gap. On SiO₂ one more molecule would still lower the free energy, by about 0.5 eV. On SiO₂ our full layer is denser than most measured trimethylsilyl layers on silica, so a real one may block far less.", "without the inhibitor": "By r²SCAN+rVV10, on TiN(100) the precursor is taken up by reacting (Ru(chd)(CO)₃ → C₉H₇O₃Ru* + H*, by C–H scission, on the face's metal atoms), at about 10^2 s⁻¹, or at about 10^4 s⁻¹ if the product of another path (Ru(chd)(CO)₃ → Ru(chd)(CO)₂* + CO*), which can fall back, is used up at once. On TiN(100) part of that reaction's way has no calculated top, so the rate may be too high. On TiN(100) that holds only if the H that it loses doesn't return. On SiO₂ the precursor is taken up by reacting (Ru(chd)(CO)₃ → Ru(chd)(CO)₂* + CO), at about 10^-9 s⁻¹, or at very roughly 10^-1 s⁻¹ if the product of another path (O–H* + Ru(chd)(CO)₃ → O–Ru(CO)₃(chd·H)*), which can fall back, is used up at once. On SiO₂ that reaction may have an easier way than the one that is given, so the rate may be too low. Its calculated uptake is at least tenfold faster on TiN(100) by r²SCAN+rVV10, but left undecided between the two by rev-vdW-DF2 and optB88-vdW."}}}